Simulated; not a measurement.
{"material": "Zr₂Ni on β-Ga₂O₃(100)", "family": "contacts to zinc oxide and gallium oxide", "design": {"semiconductor": "beta-Ga2O3", "face": "(100)", "contact": "Zr2Ni"}, "name": "Zr₂Ni on β-Ga₂O₃(100)", "semiconductor": "beta-Ga2O3", "semiconductor_face": "(100)", "contact": "Zr2Ni", "contact_structure": "relaxed from COD 1539772", "contact_space_group": "I4/mcm", "spin": "none, so any magnetic order is left out", "terminating_element": null, "segregated_element": null, "method": "Periodic cells of alternating semiconductor and contact, each with two interfaces and its own orientation of the contact, which takes the strain. The learned potential PET-MAD chose each cell's endings and arrangement. The DFT code then relaxed all but the semiconductor's middle in r²SCAN (PAW, 480 eV). A barrier joins r²SCAN's Fermi level to the bulk's HSE06 band edges through the electrostatic potential in that middle. It and the interface energy are means of the cell's two interfaces. The interface energy is against the bulk semiconductor and the strained contact, whose strain energy is the learned potential's, at the chemical potentials given, which are in the middle of any range that is left free, and against the pure element for any added atoms. That with no reservoir has each cell at the potentials that favour it least, of those that the two crystals allow. A relaxation has settled once its forces are under 0.12 eV/Å and the next step promises under 0.03 eV, or once they are under 0.35 eV/Å and two steps have gained under 0.03 eV.", "check_against_measurements": {"summary": "This method failed its comparison with measurements on such contacts. Against published electron barriers of 28 contacts on ZnO and β-Ga₂O₃, it was 0.57 eV off (root mean square), and 0.28 eV too low on average. The difference between two contacts was 0.75 eV off, which is worse than the 0.25 eV of predicting none, as it makes barriers vary with the metal far more than measured ones do. Compounds and interface energies are unchecked. That comparison came before the search was made to favour stoichiometric faces, and a rerun of most of its cases was still worse than predicting none. The calculated gaps of ZnO and β-Ga₂O₃ are only 2.50 and 4.19 eV, against a measured 3.35 (as quoted in Allen's thesis, University of Canterbury, 2008) and 4.88 (as quoted by Mock et al., Physical Review B 96, 245205, 2017), so hole barriers are probably too low. So these values are this method's, and aren't known to be a real contact's.", "properties": {}}, "notes": ["every interface is clean and at 0 K; the search lets the outer 3 to 4 Å of each crystal mix, which for a reactive metal can take up most or all of the contact, as that may be only 11 Å thick", "the search is short and can miss the lowest arrangement, and the barriers have no image lowering or band bending", "the k-mesh is shifted to leave out the zone's centre, so states at a band's very edge aren't sampled; a negative barrier means that the Fermi level lies in the band, and its size is rough", "in choosing the cells, any more or less O than a stoichiometric face has was priced at whichever end of the semiconductor's range of chemical potentials favours it least"], "caution": "Some of these results are doubtful; see the notes after them.", "electron_barrier_eV": 0.18, "hole_barrier_eV": 4.0, "hse06_band_gap_eV": 4.19, "interface_energy_J_per_m2": -3.05, "interface_energy_with_no_reservoir_J_per_m2": -2.22, "values_are": "means over the cells", "cells_without_a_result": 0, "barrier_standard_error_eV": 0.33, "barrier_standard_error_is": "from the difference between a cell's two interfaces", "chemical_potentials_against_the_elements_eV": {"Ga": -2.61, "O": -1.74, "Zr": -0.23, "Ni": -0.47}, "cells": [{"contact_face": "(100)", "contact_strains_percent": [6.5, -2.4], "area_angstrom2": 70.6, "formula": "Ga73Ni16O113Zr37", "electron_barrier_eV": 0.18, "hole_barrier_eV": 4.0, "interface_energy_J_per_m2": -3.05, "rough_electron_barriers_at_the_semiconductors_upper_and_lower_faces_from_the_field_in_its_middle_eV": [-0.15, 0.51], "k_mesh": [4, 4, 1], "largest_force_eV_per_angstrom": 0.033, "relaxation_settled": true, "thickest_mixed_layer_angstrom": 4.0, "contact_atoms": 53, "contact_atoms_over_3.6_angstrom_from_the_semiconductors": 18, "structure_from_the_learned_potential": {"lattice_angstrom": [[3.038, 5.808, 0.0], [-9.115, 5.808, 0.0], [-2.556, -0.715, 42.417]], "species": ["Zr", "Zr", "Zr", "Zr", "Zr", "Zr", "Zr", "Zr", "Ni", "Ni", "Ni", "Ni", "Ga", "O", "O", "O", "Zr", "Ga", "Ga", "Zr", "Zr", "Zr", "Ga", "Zr", "O", "O", "O", "O", "O", "O", "O", "O", "O", "O", "O", "O", "O", "O", "Ga", "Ga", "Ga", "Ga", "Ga", "Ga", "Ga", "Ga", "O", "O", "O", "O", "O", "O", "O", "O", "Ga", "Ga", "Ga", "Ga", "Ga", "Ga", "Ga", "Ga", "O", "O", "O", "O", "O", "O", "O", "O", "O", "O", "O", "O", "O", "O", "O", "O", "Ga", "Ga", "Ga", "Ga", "Ga", "Ga", "Ga", "Ga", "O", "O", "O", "O", "O", "O", "O", "O", "Ga", "Ga", "Ga", "Ga", "Ga", "Ga", "Ga", "Ga", "O", "O", "O", "O", "O", "O", "O", "O", "O", "O", "O", "O", "O", "O", "O", "O", "Ga", "Ga", "Ga", "Ga", "Ga", "Ga", "Ga", "Ga", "O", "O", "O", "O", "O", "O", "O", "O", "Ga", "Ga", "Ga", "Ga", "Ga", "Ga", "Ga", "Ga", "O", "O", "O", "O", "O", "O", "O", "O", "O", "O", "O", "O", "O", "O", "Ga", "Ga", "Ga", "Ga", "O", "O", "Ga", "Ga", "Ga", "Ga", "O", "O", "O", "O", "O", "O", "O", "O", "Ga", "Ga", "Ga", "Ga", "Ga", "Ga", "O", "O", "Ga", "O", "O", "O", "O", "O", "Ga", "O", "O", "Zr", "O", "Zr", "Zr", "O", "Ga", "Zr", "O", "O", "Zr", "O", "Ga", "Ga", "Ga", "O", "Zr", "Zr", "Zr", "Ga", "O", "Ni", "Ni", "Ni", "Ni", "Zr", "Zr", "Zr", "Zr", "Zr", "Zr", "Zr", "Zr", "Ni", "Ni", "Ni", "Ni", "Zr", "Zr", "Zr", "Zr", "Zr", "Zr", "Zr", "Zr", "Ni", "Ni", "Ni", "Ni"], "cartesian_positions_angstrom": [[-5.604, 8.607, -17.922], [-1.178, 5.86, -17.904], [-2.424, 8.984, -17.882], [2.148, 6.296, -17.84], [0.566, 3.505, -16.689], [-7.171, 5.681, -16.448], [-2.647, 2.954, -16.386], [-4.058, 6.097, -16.269], [-6.337, 10.488, -15.754], [0.693, 6.08, -15.76], [-3.881, 8.657, -15.72], [-1.72, 7.254, -15.704], [-6.388, 8.161, -15.363], [-0.922, 3.208, -15.186], [-3.241, 4.479, -15.01], [-6.03, 4.66, -14.954], [-0.062, 1.371, -14.328], [-0.247, 7.151, -13.893], [-3.135, 6.985, -13.682], [-1.544, 4.402, -13.448], [-4.594, 4.307, -13.384], [-4.556, 10.223, -13.349], [-5.911, 6.792, -13.284], [1.549, 4.38, -13.226], [0.017, 2.954, -12.871], [-3.016, 2.94, -12.863], [3.0, 5.775, -12.847], [-3.083, 8.773, -12.803], [-0.031, 5.643, -12.788], [-6.03, 8.764, -12.739], [-4.548, 4.304, -11.143], [-1.603, 4.262, -11.15], [-4.514, 10.086, -11.058], [1.522, 4.214, -10.994], [-1.528, 7.457, -10.925], [-1.524, 1.627, -10.896], [-7.567, 7.421, -10.894], [-4.563, 7.426, -10.894], [0.002, 2.779, -10.823], [-3.028, 2.838, -10.813], [-3.047, 8.653, -10.794], [-6.07, 8.657, -10.741], [-1.521, 5.808, -10.075], [-4.548, 5.804, -10.007], [1.512, 5.818, -10.009], [-7.588, 5.815, -9.995], [-0.024, 5.814, -9.018], [-3.021, 5.814, -9.008], [-0.001, 0.008, -8.993], [-6.062, 5.812, -8.983], [-0.006, 2.938, -8.91], [-3.045, 2.954, -8.905], [-3.037, 8.758, -8.892], [-6.066, 8.749, -8.858], [-1.522, 2.934, -7.85], [1.505, 2.935, -7.835], [-4.553, 2.931, -7.837], [-4.544, 8.744, -7.812], [-0.008, 5.745, -7.043], [-3.031, 5.737, -7.037], [-6.081, 11.552, -7.032], [-6.071, 5.743, -7.026], [1.511, 4.543, -6.978], [-4.552, 4.536, -6.967], [-1.518, 4.532, -6.967], [-4.553, 10.352, -6.957], [-1.525, 1.34, -6.906], [-1.519, 7.146, -6.899], [-7.599, 7.148, -6.898], [-4.547, 7.142, -6.893], [-3.035, 5.964, -5.059], [0.0, 5.965, -5.062], [-6.075, 5.966, -5.057], [-0.003, 0.157, -5.06], [-3.038, 8.578, -4.931], [-3.038, 2.77, -4.931], [-6.076, 8.578, -4.931], [0.0, 2.77, -4.931], [-1.519, 7.369, -4.864], [-1.519, 1.561, -4.864], [-4.557, 7.369, -4.864], [-7.596, 7.369, -4.864], [-3.038, 4.38, -4.054], [0.0, 4.38, -4.054], [-6.076, 4.38, -4.054], [-6.076, 10.188, -4.054], [-1.519, 4.423, -3.02], [1.519, 4.423, -3.02], [-4.557, 4.423, -3.02], [-4.557, 10.231, -3.02], [-1.519, 7.234, -2.931], [-1.519, 1.426, -2.931], [-4.557, 7.234, -2.931], [-7.596, 7.234, -2.931], [0.0, 7.276, -1.897], [0.0, 1.469, -1.897], [-3.038, 7.276, -1.897], [-6.076, 7.276, -1.897], [-1.519, 4.288, -1.087], [1.519, 4.288, -1.087], [-4.557, 4.288, -1.087], [-4.557, 10.096, -1.087], [0.0, 3.079, -1.02], [-6.076, 8.886, -1.02], [-3.038, 3.079, -1.02], [-3.038, 8.886, -1.02], [0.0, 5.69, -0.913], [-6.076, 11.498, -0.913], [-3.038, 5.69, -0.913], [-6.076, 5.69, -0.913], [-1.519, 4.504, 0.913], [1.519, 4.504, 0.913], [-4.557, 4.504, 0.913], [-4.557, 10.312, 0.913], [-1.519, 7.116, 1.02], [-1.519, 1.308, 1.02], [-4.557, 7.116, 1.02], [-7.596, 7.116, 1.02], [0.0, 5.907, 1.087], [0.0, 0.099, 1.087], [-3.038, 5.907, 1.087], [-6.076, 5.907, 1.087], [-1.519, 2.918, 1.897], [1.519, 2.918, 1.897], [-4.557, 2.918, 1.897], [-4.557, 8.726, 1.897], [0.0, 2.961, 2.931], [-6.076, 8.769, 2.931], [-3.038, 2.961, 2.931], [-3.038, 8.769, 2.931], [0.0, 5.772, 3.02], [-6.076, 11.58, 3.02], [-3.038, 5.772, 3.02], [-6.076, 5.772, 3.02], [1.519, 5.814, 4.054], [-7.596, 5.814, 4.054], [-1.519, 5.814, 4.054], [-4.557, 5.814, 4.054], [0.0, 2.826, 4.864], [-6.076, 8.634, 4.864], [-3.038, 2.826, 4.864], [-3.038, 8.634, 4.864], [-7.596, 7.424, 4.931], [-4.557, 7.424, 4.931], [-1.519, 1.616, 4.931], [-1.519, 7.424, 4.931], [1.56, 4.239, 5.078], [-4.564, 10.058, 5.1], [-1.515, 4.23, 5.059], [-4.593, 4.244, 5.082], [-3.037, 3.064, 6.862], [0.015, 3.042, 6.897], [-0.0, 5.664, 6.907], [-3.061, 8.849, 6.92], [-6.062, 8.833, 6.961], [-3.059, 5.653, 6.981], [1.524, 4.461, 7.012], [-1.515, 4.451, 7.019], [-4.576, 4.46, 7.035], [-4.56, 10.246, 7.067], [-6.036, 11.48, 7.173], [-6.099, 5.671, 7.162], [0.027, 7.266, 7.754], [-3.064, 7.25, 7.844], [0.073, 1.526, 7.972], [-6.063, 7.293, 8.037], [-1.497, 7.223, 8.832], [-1.552, 1.569, 8.883], [1.422, 4.394, 8.922], [-4.532, 4.226, 8.963], [-1.513, 4.373, 8.98], [-4.485, 7.238, 9.072], [-4.588, 9.985, 9.076], [-7.559, 7.447, 9.134], [-6.159, 10.333, 9.888], [-3.029, 4.251, 9.985], [-6.053, 4.174, 10.001], [-0.011, 4.437, 10.041], [-1.427, 7.177, 10.691], [-1.614, 1.547, 10.793], [-0.136, 0.321, 10.816], [-5.805, 5.667, 10.976], [-4.446, 6.952, 10.989], [-3.091, 2.744, 11.054], [-0.018, 5.98, 11.063], [-2.791, 8.43, 11.056], [-0.249, 2.955, 11.154], [-2.84, 5.711, 11.201], [-7.625, 7.663, 11.201], [-6.88, 9.537, 11.426], [-4.506, 10.25, 12.425], [2.76, 5.269, 12.751], [-1.371, 1.346, 12.829], [-3.517, 8.614, 13.104], [-6.196, 6.018, 13.093], [-4.941, 4.303, 13.186], [-0.616, 3.214, 13.142], [-3.089, 4.981, 13.423], [-2.01, 6.953, 13.732], [1.18, 5.01, 14.096], [0.069, 6.832, 14.143], [-2.869, 3.019, 14.207], [-5.848, 8.074, 14.987], [-8.338, 6.89, 15.166], [-4.202, 9.924, 15.533], [-2.901, 5.18, 15.611], [-2.894, 7.242, 15.928], [1.965, 4.57, 15.965], [-1.737, 3.425, 15.964], [-5.821, 6.216, 16.687], [0.13, 3.968, 16.744], [-1.277, 1.035, 16.95], [-0.588, 7.852, 17.097], [-8.103, 5.494, 17.276], [-5.771, 3.788, 17.348], [0.849, 2.273, 18.026], [-3.57, 5.007, 18.046], [-5.076, 8.516, 18.146], [-0.353, 5.48, 18.175], [-1.998, 2.599, 19.307], [-6.478, 5.542, 19.364], [-2.198, 7.896, 19.231], [2.449, 5.142, 19.359], [-4.332, 6.717, 20.267], [0.225, 3.832, 20.281], [-2.063, 5.278, 20.3], [-6.644, 8.212, 20.3], [-4.468, 9.349, 21.45], [0.125, 6.512, 21.441], [-4.25, 4.084, 21.401], [0.334, 1.226, 21.431], [-2.714, 7.033, 22.45], [1.87, 4.16, 22.507], [-6.001, 6.387, 22.486], [-1.415, 3.59, 22.466], [-8.124, 5.226, 23.773], [-3.644, 2.43, 23.713], [-5.895, 3.817, 23.804], [-1.287, 0.972, 23.676]]}, "structure_relaxed_in_r2scan": {"lattice_angstrom": [[3.038, 5.808, 0.0], [-9.115, 5.808, 0.0], [-2.403, -0.631, 42.278]], "species": ["Zr", "Zr", "Zr", "Zr", "Zr", "Zr", "Zr", "Zr", "Ni", "Ni", "Ni", "Ni", "Ga", "O", "O", "O", "Zr", "Ga", "Ga", "Zr", "Zr", "Zr", "Ga", "Zr", "O", "O", "O", "O", "O", "O", "O", "O", "O", "O", "O", "O", "O", "O", "Ga", "Ga", "Ga", "Ga", "Ga", "Ga", "Ga", "Ga", "O", "O", "O", "O", "O", "O", "O", "O", "Ga", "Ga", "Ga", "Ga", "Ga", "Ga", "Ga", "Ga", "O", "O", "O", "O", "O", "O", "O", "O", "O", "O", "O", "O", "O", "O", "O", "O", "Ga", "Ga", "Ga", "Ga", "Ga", "Ga", "Ga", "Ga", "O", "O", "O", "O", "O", "O", "O", "O", "Ga", "Ga", "Ga", "Ga", "Ga", "Ga", "Ga", "Ga", "O", "O", "O", "O", "O", "O", "O", "O", "O", "O", "O", "O", "O", "O", "O", "O", "Ga", "Ga", "Ga", "Ga", "Ga", "Ga", "Ga", "Ga", "O", "O", "O", "O", "O", "O", "O", "O", "Ga", "Ga", "Ga", "Ga", "Ga", "Ga", "Ga", "Ga", "O", "O", "O", "O", "O", "O", "O", "O", "O", "O", "O", "O", "O", "O", "Ga", "Ga", "Ga", "Ga", "O", "O", "Ga", "Ga", "Ga", "Ga", "O", "O", "O", "O", "O", "O", "O", "O", "Ga", "Ga", "Ga", "Ga", "Ga", "Ga", "O", "O", "Ga", "O", "O", "O", "O", "O", "Ga", "O", "O", "Zr", "O", "Zr", "Zr", "O", "Ga", "Zr", "O", "O", "Zr", "O", "Ga", "Ga", "Ga", "O", "Zr", "Zr", "Zr", "Ga", "O", "Ni", "Ni", "Ni", "Ni", "Zr", "Zr", "Zr", "Zr", "Zr", "Zr", "Zr", "Zr", "Ni", "Ni", "Ni", "Ni", "Zr", "Zr", "Zr", "Zr", "Zr", "Zr", "Zr", "Zr", "Ni", "Ni", "Ni", "Ni"], "cartesian_positions_angstrom": [[-5.639, 8.511, -17.895], [-1.216, 5.791, -17.903], [-2.446, 8.891, -17.871], [2.052, 6.182, -17.868], [0.54, 3.449, -16.754], [-7.225, 5.548, -16.526], [-2.656, 2.921, -16.438], [-4.111, 6.032, -16.265], [-6.35, 10.342, -15.73], [0.709, 6.063, -15.731], [-4.002, 8.606, -15.696], [-1.771, 7.208, -15.719], [-6.516, 8.001, -15.37], [-0.927, 3.213, -15.182], [-3.259, 4.436, -15.006], [-6.018, 4.677, -14.977], [-0.093, 1.377, -14.374], [-0.26, 7.168, -13.911], [-3.143, 7.023, -13.656], [-1.581, 4.387, -13.482], [-4.582, 4.393, -13.373], [-4.558, 10.258, -13.401], [-5.902, 6.878, -13.224], [1.544, 4.376, -13.249], [0.005, 2.931, -12.856], [-3.046, 2.94, -12.825], [3.004, 5.766, -12.856], [-3.056, 8.792, -12.775], [-0.074, 5.616, -12.839], [-6.009, 8.791, -12.697], [-4.545, 4.304, -11.066], [-1.569, 4.241, -11.079], [-4.522, 10.091, -10.997], [1.516, 4.228, -10.973], [-1.53, 7.462, -10.863], [-1.529, 1.627, -10.859], [-7.562, 7.45, -10.852], [-4.564, 7.449, -10.836], [-0.008, 2.803, -10.843], [-3.033, 2.846, -10.817], [-3.043, 8.681, -10.797], [-6.059, 8.706, -10.725], [-1.52, 5.806, -10.054], [-4.547, 5.822, -9.982], [1.513, 5.821, -9.999], [-7.587, 5.837, -9.986], [-0.018, 5.811, -8.981], [-3.019, 5.814, -8.969], [-0.002, 0.011, -8.961], [-6.066, 5.826, -8.946], [-0.003, 2.94, -8.889], [-3.042, 2.953, -8.879], [-3.036, 8.766, -8.862], [-6.068, 8.763, -8.823], [-1.518, 2.939, -7.852], [1.501, 2.94, -7.831], [-4.551, 2.936, -7.836], [-4.542, 8.751, -7.806], [-0.005, 5.743, -7.04], [-3.029, 5.733, -7.033], [-6.08, 11.549, -7.029], [-6.071, 5.74, -7.021], [1.511, 4.54, -6.934], [-4.55, 4.534, -6.928], [-1.514, 4.528, -6.93], [-4.554, 10.35, -6.914], [-1.523, 1.345, -6.875], [-1.517, 7.149, -6.869], [-7.601, 7.152, -6.866], [-4.548, 7.146, -6.862], [-3.034, 5.971, -5.029], [0.001, 5.972, -5.03], [-6.074, 5.974, -5.027], [-0.003, 0.164, -5.029], [-3.038, 8.578, -4.931], [-3.038, 2.77, -4.931], [-6.076, 8.578, -4.931], [0.0, 2.77, -4.931], [-1.519, 7.369, -4.864], [-1.519, 1.561, -4.864], [-4.557, 7.369, -4.864], [-7.596, 7.369, -4.864], [-3.038, 4.38, -4.054], [0.0, 4.38, -4.054], [-6.076, 4.38, -4.054], [-6.076, 10.188, -4.054], [-1.519, 4.423, -3.02], [1.519, 4.423, -3.02], [-4.557, 4.423, -3.02], [-4.557, 10.231, -3.02], [-1.519, 7.234, -2.931], [-1.519, 1.426, -2.931], [-4.557, 7.234, -2.931], [-7.596, 7.234, -2.931], [0.0, 7.276, -1.897], [0.0, 1.469, -1.897], [-3.038, 7.276, -1.897], [-6.076, 7.276, -1.897], [-1.519, 4.288, -1.087], [1.519, 4.288, -1.087], [-4.557, 4.288, -1.087], [-4.557, 10.096, -1.087], [0.0, 3.079, -1.02], [-6.076, 8.886, -1.02], [-3.038, 3.079, -1.02], [-3.038, 8.886, -1.02], [0.0, 5.69, -0.913], [-6.076, 11.498, -0.913], [-3.038, 5.69, -0.913], [-6.076, 5.69, -0.913], [-1.519, 4.504, 0.913], [1.519, 4.504, 0.913], [-4.557, 4.504, 0.913], [-4.557, 10.312, 0.913], [-1.519, 7.116, 1.02], [-1.519, 1.308, 1.02], [-4.557, 7.116, 1.02], [-7.596, 7.116, 1.02], [0.0, 5.907, 1.087], [0.0, 0.099, 1.087], [-3.038, 5.907, 1.087], [-6.076, 5.907, 1.087], [-1.519, 2.918, 1.897], [1.519, 2.918, 1.897], [-4.557, 2.918, 1.897], [-4.557, 8.726, 1.897], [0.0, 2.961, 2.931], [-6.076, 8.769, 2.931], [-3.038, 2.961, 2.931], [-3.038, 8.769, 2.931], [0.0, 5.772, 3.02], [-6.076, 11.58, 3.02], [-3.038, 5.772, 3.02], [-6.076, 5.772, 3.02], [1.519, 5.814, 4.054], [-7.596, 5.814, 4.054], [-1.519, 5.814, 4.054], [-4.557, 5.814, 4.054], [0.0, 2.826, 4.864], [-6.076, 8.634, 4.864], [-3.038, 2.826, 4.864], [-3.038, 8.634, 4.864], [-7.596, 7.424, 4.931], [-4.557, 7.424, 4.931], [-1.519, 1.616, 4.931], [-1.519, 7.424, 4.931], [1.554, 4.229, 5.04], [-4.564, 10.048, 5.061], [-1.519, 4.223, 5.026], [-4.592, 4.235, 5.047], [-3.04, 3.062, 6.833], [0.009, 3.046, 6.862], [-0.007, 5.667, 6.859], [-3.063, 8.851, 6.879], [-6.061, 8.832, 6.914], [-3.061, 5.659, 6.938], [1.518, 4.464, 6.996], [-1.518, 4.454, 7.021], [-4.574, 4.464, 7.029], [-4.561, 10.25, 7.058], [-6.042, 11.487, 7.097], [-6.096, 5.676, 7.095], [0.021, 7.259, 7.742], [-3.084, 7.252, 7.832], [0.073, 1.517, 7.955], [-6.07, 7.283, 8.025], [-1.51, 7.219, 8.785], [-1.551, 1.564, 8.839], [1.424, 4.402, 8.88], [-4.534, 4.228, 8.929], [-1.514, 4.369, 8.956], [-4.497, 7.241, 9.036], [-4.58, 10.014, 9.029], [-7.566, 7.435, 9.085], [-6.156, 10.346, 9.858], [-3.035, 4.273, 9.978], [-6.053, 4.169, 9.993], [0.0, 4.407, 10.034], [-1.442, 7.166, 10.653], [-1.613, 1.555, 10.774], [-0.145, 0.327, 10.77], [-5.77, 5.655, 10.94], [-4.456, 6.986, 11.033], [-3.112, 2.73, 10.973], [-0.023, 5.985, 10.98], [-2.817, 8.402, 11.0], [-0.249, 2.941, 11.128], [-2.838, 5.71, 11.185], [-7.615, 7.682, 11.253], [-6.897, 9.553, 11.371], [-4.498, 10.258, 12.349], [2.762, 5.26, 12.712], [-1.412, 1.334, 12.763], [-3.472, 8.679, 13.121], [-6.224, 6.023, 13.058], [-4.93, 4.292, 13.147], [-0.557, 3.109, 13.243], [-3.102, 4.994, 13.472], [-1.999, 6.931, 13.745], [1.268, 5.053, 14.131], [0.064, 6.819, 14.127], [-2.863, 2.996, 14.221], [-5.737, 8.071, 14.95], [-8.28, 7.006, 15.071], [-4.229, 10.026, 15.485], [-2.851, 5.181, 15.631], [-2.958, 7.263, 15.894], [2.028, 4.607, 16.005], [-1.656, 3.387, 15.957], [-5.75, 6.246, 16.664], [0.173, 3.993, 16.693], [-1.305, 1.064, 16.962], [-0.605, 7.932, 17.04], [-8.077, 5.679, 17.217], [-5.731, 3.804, 17.211], [0.845, 2.361, 18.061], [-3.498, 5.019, 17.972], [-5.069, 8.595, 18.11], [-0.311, 5.527, 18.131], [-1.98, 2.55, 19.284], [-6.445, 5.52, 19.315], [-2.191, 7.974, 19.172], [2.444, 5.165, 19.354], [-4.316, 6.75, 20.122], [0.21, 3.855, 20.193], [-2.068, 5.298, 20.222], [-6.607, 8.209, 20.253], [-4.43, 9.392, 21.382], [0.143, 6.512, 21.369], [-4.226, 4.101, 21.353], [0.344, 1.172, 21.364], [-2.708, 7.084, 22.31], [1.887, 4.106, 22.372], [-5.936, 6.433, 22.378], [-1.373, 3.578, 22.317], [-8.089, 5.219, 23.617], [-3.582, 2.419, 23.558], [-5.827, 3.87, 23.711], [-1.228, 0.948, 23.587]]}}], "notes_on_the_results": {"notes": ["in cell 1 one or more of the contact's atoms have at least four O neighbours, as in their oxide, which the mixed layer's thickness can miss; the barrier is that of this reacted interface", "at electron barriers under 0.31 eV the Fermi level is inside r²SCAN's own conduction band, whose electrons may hold the barrier up", "in its cell the two crystals have mixed, so the interface isn't abrupt: the barrier there is that of the mixed layer found, and not of the contact's own crystal and face, and the interface energy includes the heat of that reaction, as far as this thin cell and short search let it go", "the search could add or remove atoms at the chemical potentials given, as if from a reservoir, and the interface energy includes what that gained; had the two crystals been their only source, with pure elements left over, the same cells would give −2.22 J/m², or less if those elements reacted in turn", "the valence edge is the highest level on the k-mesh, without spin–orbit coupling, so the gap and the hole barrier may be a little over this method's converged values"]}, "run_times": ["structure search with the learned potential PET-MAD (239 atoms): 846 s on 16 vCPUs (AMD EPYC).", "r²SCAN relaxation (239 atoms): 970 s on 16 vCPUs (AMD EPYC).", "r²SCAN single point (239 atoms): 4,232 s on 60 vCPUs (Intel Xeon)."]}